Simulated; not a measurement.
{"formula": "Zn2SiO4", "space_group": "I-42d", "property": "point defect", "of": {"defect": "Al on Zn's site"}, "method": {"name": "HSE06 supercell at one k-point, with the atoms held where r²SCAN left them after a search in PBEsol, and corrected for its size", "program": "VASP 6.6.1, with our DFT code for the band gap and the permittivities, and pydefect 0.10.1 for the correction", "known_error": "Twenty donors' levels were 0.13 eV from measured ones on average, but the eight deeper than 0.1 eV were 0.3 off and the worst 1.2."}, "notes": ["Charges from +1 to −1 were calculated, in a supercell of 56 atoms whose images lie 9.5 Å apart. There, at one mean-value k-point, away from Γ, VASP relaxed nine defect structures with PBEsol, and then, with r²SCAN, the best at each charge that the defect held. A relaxation stops, often at its first step in the second functional, once it is predicted to gain under 4 meV more in the first or 8 meV in the second, and that gain is counted. One that runs out of steps may have up to 50 meV left. The size correction (after Kumagai and Oba) uses a static permittivity of 8.8 to 9.0 by axis.", "Only the nearest neighbours are listed, so longer bonds may be left out.", "The remaining notes are on the crystal's structure and ground state.", "The measured crystal that matches it was made under high pressure, and may be only metastable at normal pressure.", "A real form can lie above another if it is made at high pressure or temperature. DFT can also misrank two forms, as r²SCAN puts rutile above anatase, and hcp Co above bcc.", "The gap in r²SCAN is typically 20 to 30% too narrow, by our tests."], "caution": "Some of these results are doubtful; see the notes after them.", "structure": {"cell": {"a": 7.013, "c": 6.441}, "sites": [["Zn", "8d", 0.3438, 0.25, 0.125], ["Si", "4a", 0, 0, 0], ["O", "16e", 0.0151, 0.693, 0.3921]], "relaxed_in": "r²SCAN", "starting_structure": "a measured one from the Crystallography Open Database"}, "values": {"host_band_gap_eV": 4.74, "stable_charges": [1, 0], "transition_levels": [{"charges": "+1/0", "above_valence_band_eV": 4.67, "below_conduction_band_eV": 0.06, "kind": "shallow donor"}]}, "ground_state": {"method": "r²SCAN", "program": "our DFT code", "energy_above_hull_meV_per_atom": 16, "magnetic_order": "none"}, "notes_on_the_results": {"notes": ["VASP then ran HSE06 on two of the defect's structures and on the perfect cell, with the atoms held. Those are the states that were stable in r²SCAN or might become so, and the hybrid hasn't tested any other charge. The valence-band top is the perfect cell's highest level, moved by r²SCAN's step from its k-point to the true top, and the gap of 4.7 eV is HSE06's by our DFT code.", "As the Fermi level rises through the gap, the defect's charge goes from +1 to 0. (+1/0) is shallow: no deeper state of its electron was found, and a hydrogen-like model with a calculated band mass of 0.36 free-electron masses binds it by roughly 0.061 eV. No negative state was found to be stable in the gap.", "Counting from the valence-band top, the study from r²SCAN's energies, in the same gap, has (+1/0) shallow, about 0.061 eV from the conduction-band bottom by a hydrogen-like model.", "At a charge of +1, it has 4 O at 1.81 Å, where Zn had 4 O at 1.96 Å.", "In HSE06 some of the charge is in a band at a charge of 0, so that state is left out.", "At a charge of −1 the extra electrons spread widely from each of the search's usual starting structures that settled in PBEsol, whose conduction band lies too low. So four distorted starting structures were relaxed again at a k-point where that band lies 1.07 eV higher. The lowest structure that kept those electrons localised was relaxed in r²SCAN at the usual k-point, and kept them there too.", "These further numbers aren't settled. A state at a charge of 0 isn't counted, since some of the charge is in a band. If it is counted, then by HSE06's own states, at +1 and 0, (+1/0) lies 0.28 eV inside the conduction band. The energy of so spread an electron depends on the cell. At its one k-point, the perfect crystal's lowest empty level lies 0.81 eV above the conduction-band bottom, and the electron gains up to 0.21 eV by exchange with itself.", "A shallow level's depth isn't the hybrid's own, since the model takes its mass and permittivity from the study in r²SCAN. HSE06 often makes so wide a gap too narrow, by a few tenths of an eV or, in the widest, by over 2 eV, so levels may lie further from one edge or both than is given, and one just inside the true gap may be missed.", "The remaining notes are on the crystal's structure and ground state.", "The crystal lies 16 meV per atom above another structure of this formula, a measured one (COD 9007627) in space group R-3."]}, "run_times": {"this_property": ["Our DFT code, r²SCAN single point (14 atoms, 4×4×4 k-mesh): 8 s on 4 vCPUs (AMD EPYC).", "Our DFT code, HSE06 single point with band energies (14 atoms, 32 k-points, bands at 1 k-point): 18 s on 16 vCPUs (AMD EPYC).", "Our DFT code, r²SCAN single point with band energies (14 atoms, 5×5×5 k-mesh, bands at 4 k-points): 11 s on 4 vCPUs (AMD EPYC).", "Our DFT code, r²SCAN DFPT Γ-point phonons, permittivity and Born charges with their ground state (14 atoms, 4×4×4 k-mesh, further k-points of its own for the field's response): 22 s on 16 vCPUs (AMD EPYC).", "pydefect, finite-size charge corrections, 10 runs: 2 to 3 s each on 4 vCPUs (Intel Xeon), summing to 23 s.", "Its runs, timed or not, include those on the perfect crystal, and the semilocal search for the defect's structures."]}}